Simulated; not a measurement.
{"formula": "K3PtO2", "space_group": "Pnnm", "property": "effective masses", "method": {"name": "r²SCAN without spin–orbit coupling or phonons, as the bare bands' conductivity masses, averaged over each edge's carriers at 300 K", "program": "The DFT code and BoltzTraP2 26.3.1"}, "notes": ["A carrier's mass is the harmonic mean over directions.", "The distance to the next band is the least at one k-point, among the states within 0.1 eV of the edge.", "Spin–orbit coupling on its heavy atoms can change the masses markedly.", "The moments are held in their order, which a real crystal may have lost at 300 K. Another order, even of nearly the same energy, can halve or double a heavy mass.", "Values are capped at 50 mₑ. A heavier mass is only rough, and the interpolation's noise can make it far too light.", "The remaining notes are on the crystal's structure and ground state.", "The magnetic orders were compared without spin–orbit coupling, which is strong on Pt, and can change which is lowest.", "r²SCAN can choose the wrong magnetic order, or give one to a crystal that really has none."], "caution": "Some of these results are doubtful; see the notes after them.", "structure": {"cell": {"a": 5.761, "b": 10.623, "c": 4.342}, "sites": [["K", "2a", 0, 0, 0], ["K", "4g", 0.3977, 0.2295, 0], ["Pt", "2c", 0, 0.5, 0], ["O", "4g", 0.2588, 0.6169, 0]], "relaxed_in": "r²SCAN", "starting_structure": "a calculated one from the Open Quantum Materials Database"}, "values": {"electron_mass_mₑ": "over 50", "electron_masses_by_direction_mₑ": {"along a": 25, "along b": "over 50", "along c": "over 50"}, "electron_density_of_states_mass_mₑ": 24, "effective_density_of_conduction_states_at_300_K_per_cm3": 3e+21, "distance_to_the_next_conduction_band_of_its_spin_eV": 0.0, "hole_mass_mₑ": 25, "hole_masses_by_direction_mₑ": {"along b": 12, "along a": 37, "along c": "over 50"}, "hole_density_of_states_mass_mₑ": 15, "effective_density_of_valence_states_at_300_K_per_cm3": 1.4e+21, "distance_to_the_next_valence_band_of_its_spin_eV": 0.0}, "ground_state": {"method": "r²SCAN", "program": "dft", "energy_above_hull_meV_per_atom": 16, "magnetic_order": "antiferromagnetic", "kind_of_order_is_decided_in_this_method": false}, "notes_on_the_results": {"notes": ["Electrons: 24.9 mₑ along a, 93 along b and 860 along c, with a harmonic mean of 58. Their density-of-states mass, with all bands and valleys, is 24.1 mₑ. Two bands of one spin meet at the edge, to within 5 meV.", "Holes: 12.0 mₑ along b, 37.2 along a and 87 along c, with a harmonic mean of 24.6. Their density-of-states mass, with all bands and valleys, is 14.8 mₑ. At the edge's own wavevector, the next band of its spin lies 0.09 eV lower. Among the states within 0.1 eV of the edge, that vertical distance falls to zero.", "The gap of these bands, 0.39 eV, is well under HSE06's, 1.76, but HSE06 can overstate the gaps of such compounds, so either may be the nearer.", "The real crystal may be a metal, without these band edges.", "The magnetic cell is twice as large as the crystal's primitive cell. That folds the bands, so the next band can be the same one, brought from another wavevector.", "The remaining notes are on the crystal's structure and ground state.", "The crystal lies 16 meV per atom above another structure of this formula, one built by analogy in space group P4_12_12.", "The magnetic order is undecided, since the lowest states are too close to rank with confidence.", "The gap depends on the order: in r²SCAN and on the same k-points, another state, with a net moment of 1.0 μB per formula unit, has a gap that is 0.12 eV narrower.", "Without a U, the gap in r²SCAN of a compound with moments on an open d shell can be several times too narrow."], "on_the_method": {"known_error": "We have no test on magnets or on bands as narrow as its electrons' and holes', whose masses depend strongly on the functional, and whose real carriers often hop as small polarons."}}, "run_times": {"this_property": ["r²SCAN single point with band energies, 6 runs (24 atoms, 90 k-points, spin-polarised): from 13 s (bands at 2 k-points) to 3.9 min (bands at 320 k-points) on 16 vCPUs, summing to 7.4 min.", "BoltzTraP2, band interpolation and Boltzmann transport (24 atoms, 12 bands, 109 irreducible k-points): 8 s on 4 vCPUs (AMD EPYC).", "Together these used 2.0 vCPU-hours."]}}